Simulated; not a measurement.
{"formula": "HfCuGa", "space_group": "P6_3/mmc", "property": "plasma frequency and Fermi velocity", "method": {"name": "r²SCAN", "program": "The DFT code and BoltzTraP2 26.3.1", "known_error": "In our tests on 28 metals, its plasma frequencies missed the measured ones by 13% in the median and were mostly too high, most of all in the magnets Fe and FeSn, at 1.7 and 2.6 times the measured."}, "notes": ["BoltzTraP2 interpolated the bands from 1056 irreducible k-points. The sums over the Fermi surface are at 300 K, without spin–orbit coupling. The plasma frequency is Drude's, unscreened. All electrons are taken to have one mean free path λ, which isn't calculated. Correlations that make electrons heavier are left out.", "The remaining notes are on the crystal's structure and ground state.", "A real form can lie above another if it is made at high pressure or temperature. DFT can also misrank two forms, as r²SCAN puts rutile above anatase, and hcp Co above bcc."], "caution": "The crystal's structure or ground state is in some doubt; see the notes after the results.", "structure": {"cell": {"a": 4.189, "c": 6.306}, "sites": [["Hf", "2a", 0, 0, 0], ["Cu", "2c", "1/3", "2/3", 0.25], ["Ga", "2d", "1/3", "2/3", 0.75]], "relaxed_in": "r²SCAN", "starting_structure": "a calculated one from the Materials Project"}, "values": {"plasma_frequency_eV": 4.88, "rms_fermi_velocity_1e5_m_per_s": 4.89, "resistivity_times_mean_free_path_1e-16_ohm_m2": 10.9, "lowest_plasma_frequency_eV": 4.78, "highest_plasma_frequency_eV": 5.06, "resistivity_times_mean_free_path_along_best_axis_1e-16_ohm_m2": 9.71, "resistivity_times_mean_free_path_along_worst_axis_1e-16_ohm_m2": 11.6}, "ground_state": {"method": "r²SCAN", "program": "dft", "energy_above_hull_meV_per_atom": 44, "magnetic_order": "none"}, "notes_on_the_results": {"notes": ["The plasma frequency is 4.78 eV in the ab plane and 5.06 along c, with a root mean square of 4.88.", "The resistivity times λ is 11.6 × 10⁻¹⁶ Ω m² in the ab plane and 9.71 along c, with a harmonic mean of 10.9.", "The remaining notes are on the crystal's structure and ground state.", "The crystal lies 44 meV per atom above another structure of this formula, one from Alexandria in space group P6_3mc."]}, "run_times": {"this_property": ["r²SCAN single point with band energies, 5 runs (6 atoms, 700 k-points): from 19 s to 29 s (both of those: bands at 320 k-points) on 4 vCPUs, summing to 2.0 min.", "r²SCAN single point with band energies, 2 runs (6 atoms, 700 k-points): 10 s (bands at 416 k-points) and 13 s (bands at 1,056 k-points) on 16 vCPUs (AMD EPYC).", "BoltzTraP2, band interpolation and Boltzmann transport, 4 runs (6 atoms, 6 bands): from 8 s (180 irreducible k-points) to 14 s (1,056 irreducible k-points) on 4 vCPUs (Intel Xeon), summing to 41 s.", "Together these used 17 vCPU-minutes."]}}